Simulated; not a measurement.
{"material": "amorphous Si₅₁B₂₅Zr₂₄ oxynitride with 24% N", "family": "silicate glasses and oxynitrides", "design": {"base": "Si", "second": "B", "second_percent": 25, "third": "Zr", "third_percent": 24, "fourth": null, "fourth_percent": 0, "nitrogen": 24}, "nominal_atomic_percent": {"B": 9.35, "N": 15.03, "O": 47.58, "Si": 19.07, "Zr": 8.97}, "method": "One cell of this glass, which learned potentials quenched from the melt and DFT then relaxed. One cell's values scatter about the glass's. Springs kept the hot anions from pairing. So fast a quench leaves more disorder than a real glass has, and the composition may really crystallise or unmix. VASP then calculated the cells in r²SCAN+rVV10 at one k-point, without spin. A cell counts as relaxed if no force is over 0.15 eV/Å. A learned potential proposes how the ions follow a strain or a field, and directions in which it slides are pinned. That can leave one cell's modulus a fifth too high. The moduli are Voigt's averages, an upper bound. Neighbours are counted within 1.32 times the cation's usual distance to its three nearest anions, and their means are over the cations. The mean bond length averages each kind of bond's median. The formation energy is from the elements' crystals and molecules, whose runs had their own cutoff and k-meshes, with no correction. The electrons' responses are plain r²SCAN's. The spectrum is of independent electrons on a finer mesh, with the empty bands raised by HSE06's shift. Tauc's line is fitted where α is 30,000 to 200,000 per cm, and no gap is given where it ends well below the cells' lowest transitions. The index is at 633 nm, from ε∞ in a finite field, with that spectrum's dispersion.", "check_against_measurements": {"summary": "Against measurements on dense films and bulk glasses of oxides and oxynitrides, this method's mean error, and its root-mean-square error in a change, were: density 1% low and 5% (45 cases); Young's modulus 18% low and 21% (29 cases); index 1% high and 3% (34 cases); dielectric constant κ 3% low and 37% (76 cases); Tauc gap 13% low and 23% (31 cases, and 1 with no value). Over amorphous materials of all sorts, they were 1% high and 2% for 50 bond lengths, and 1% high and 13% for 53 coordination numbers. No formation energy or thermal conductivity was compared.", "properties": {"density": {"bar": "met", "least_change_taken_as_resolved": "12%"}, "Young's modulus": {"bar": "missed, with an error in a change of 21% (23% among films), against a bar of 11% and 64% for predicting no change", "least_change_taken_as_resolved": "26%"}, "refractive index": {"bar": "missed, with an error in a change of 4.1% among films, against a bar of 3.5% and 19% for predicting no change", "least_change_taken_as_resolved": "7%"}, "dielectric constant κ": {"bar": "missed, with an error in a change of 37% (45% among films), against a bar of 15% and 90% for predicting no change", "least_change_taken_as_resolved": "57%"}, "Tauc gap": {"bar": "missed, with an error in a change of 23%, against a bar of 9% and 39% for predicting no change", "least_change_taken_as_resolved": "26%"}, "mean bond length": {"bar": "missed, with an error in a change of 2.7% among films, against a bar of 2% and 22% for predicting no change", "least_change_taken_as_resolved": "4%"}, "mean coordination number": {"bar": "missed, with an error in a change of 13% (15% among films), against a bar of 10% and 69% for predicting no change", "least_change_taken_as_resolved": "17%"}}}, "caution": "Some of these results are doubtful; see the notes after them.", "atoms_in_the_cell": {"B": 10, "N": 14, "O": 46, "Si": 18, "Zr": 8}, "density_g_per_cm3": 3.027, "youngs_modulus_gpa": 84.935, "mean_coordination": 4.139, "mean_bond_length_angstrom": 1.749, "formation_energy_ev_per_atom": -2.464, "static_dielectric_constant": 7.242, "refractive_index": 1.756, "tauc_gap_ev": 4.87, "bulk_modulus_gpa": 69.256, "shear_modulus_gpa": 32.778, "electronic_dielectric_constant": 3.009, "hse06_gap_between_levels_at_gamma_ev": 4.331, "failures": [], "structure_from_the_learned_potential": {"cubic_cell_side_angstrom": 10.801, "positions_angstrom": {"B": [[7.701, 2.329, 1.271], [6.774, 2.003, 7.222], [5.606, 9.051, 3.412], [7.188, 4.667, 0.412], [3.728, 2.364, 1.799], [9.675, 5.432, 0.868], [8.803, 2.672, 8.369], [7.732, 10.668, 6.536], [0.094, 2.061, 4.728], [8.976, 3.37, 5.886]], "N": [[5.16, 9.968, 2.661], [1.363, 3.329, 7.814], [3.23, 3.296, 6.268], [8.629, 9.929, 9.699], [6.13, 8.137, 4.263], [9.884, 2.644, 9.335], [0.814, 1.159, 5.814], [7.044, 1.062, 6.154], [8.483, 5.208, 0.496], [1.514, 9.264, 6.284], [10.49, 5.525, 8.788], [0.393, 7.293, 3.588], [9.264, 3.677, 7.294], [6.011, 5.514, 0.205]], "O": [[7.879, 3.952, 5.324], [4.495, 3.391, 1.562], [9.942, 6.403, 5.677], [7.314, 6.74, 5.779], [3.032, 9.443, 8.615], [5.329, 2.861, 4.536], [6.402, 10.773, 0.418], [2.33, 10.683, 3.983], [10.113, 4.712, 3.585], [2.42, 5.162, 2.349], [0.259, 9.878, 8.667], [8.995, 10.655, 7.073], [0.29, 0.615, 0.409], [5.786, 2.937, 7.152], [0.218, 1.692, 3.307], [5.116, 5.145, 5.852], [7.613, 2.044, 8.35], [5.779, 9.778, 8.954], [0.361, 3.083, 0.894], [1.169, 9.227, 1.871], [3.535, 5.633, 7.76], [2.544, 2.442, 2.512], [0.934, 3.267, 4.899], [9.314, 8.069, 7.77], [4.059, 9.626, 0.136], [7.03, 3.301, 0.6], [3.868, 1.04, 1.311], [7.183, 6.388, 8.671], [9.483, 2.346, 5.072], [4.753, 7.459, 9.513], [1.416, 5.422, 6.375], [7.109, 9.441, 6.443], [1.316, 7.53, 8.089], [6.923, 8.163, 10.672], [8.817, 1.689, 0.802], [5.146, 7.673, 6.861], [3.207, 6.971, 5.379], [10.736, 9.917, 4.206], [2.037, 6.168, 10.307], [8.467, 6.747, 3.451], [7.288, 1.929, 2.51], [0.194, 7.804, 10.469], [9.483, 9.043, 2.013], [3.778, 7.133, 1.598], [6.077, 5.6, 3.293], [0.068, 5.649, 1.313]], "Si": [[9.447, 9.612, 8.231], [4.383, 9.036, 9.448], [0.786, 6.659, 9.413], [2.457, 4.54, 7.224], [6.979, 9.701, 10.106], [9.884, 6.22, 4.044], [10.764, 8.831, 2.997], [1.204, 10.459, 5.163], [6.395, 8.127, 5.962], [1.684, 2.555, 6.229], [4.857, 3.526, 5.924], [4.245, 6.371, 6.46], [4.94, 10.565, 1.143], [6.996, 6.633, 4.078], [10.222, 2.052, 0.108], [1.586, 9.152, 7.942], [10.661, 3.878, 8.37], [6.231, 6.834, 9.954]], "Zr": [[7.193, 2.274, 4.403], [1.62, 0.625, 2.325], [10.205, 9.553, 0.236], [1.251, 7.214, 5.659], [1.862, 6.909, 1.385], [4.699, 5.385, 1.831], [0.887, 3.895, 2.648], [8.799, 6.175, 7.525]]}}, "structure_relaxed_by_dft": {"cubic_cell_side_angstrom": 10.767, "positions_angstrom": {"B": [[7.671, 2.273, 1.256], [6.757, 1.992, 7.187], [5.578, 9.037, 3.403], [7.177, 4.629, 0.404], [3.721, 2.384, 1.811], [9.656, 5.384, 0.846], [8.778, 2.648, 8.347], [7.724, 10.636, 6.5], [0.087, 2.039, 4.69], [8.948, 3.379, 5.859]], "N": [[5.144, 9.999, 2.697], [1.367, 3.312, 7.773], [3.229, 3.296, 6.228], [8.59, 9.929, 9.641], [6.092, 8.101, 4.246], [9.869, 2.614, 9.304], [0.818, 1.155, 5.778], [7.025, 1.053, 6.122], [8.478, 5.148, 0.436], [1.566, 9.24, 6.274], [10.472, 5.501, 8.766], [0.385, 7.245, 3.549], [9.238, 3.66, 7.273], [6.01, 5.503, 0.218]], "O": [[7.843, 3.957, 5.304], [4.48, 3.404, 1.523], [9.9, 6.367, 5.646], [7.285, 6.724, 5.76], [3.018, 9.426, 8.627], [5.32, 2.868, 4.485], [6.386, 0.006, 0.424], [2.277, 10.612, 3.923], [10.047, 4.672, 3.551], [2.411, 5.173, 2.388], [0.267, 9.862, 8.636], [8.999, 10.627, 7.017], [0.301, 0.572, 0.387], [5.772, 2.93, 7.108], [0.219, 1.642, 3.275], [5.107, 5.148, 5.83], [7.59, 2.015, 8.321], [5.75, 9.766, 8.926], [0.419, 3.019, 0.89], [1.123, 9.184, 1.881], [3.523, 5.619, 7.745], [2.563, 2.456, 2.563], [0.94, 3.26, 4.849], [9.315, 8.046, 7.73], [4.052, 9.604, 0.169], [7.005, 3.265, 0.609], [3.844, 1.055, 1.317], [7.163, 6.396, 8.649], [9.453, 2.35, 5.04], [4.737, 7.438, 9.503], [1.4, 5.417, 6.357], [7.104, 9.407, 6.431], [1.316, 7.509, 8.073], [6.902, 8.164, 10.659], [8.806, 1.648, 0.795], [5.121, 7.669, 6.855], [3.195, 6.954, 5.349], [10.654, 9.826, 4.277], [2.04, 6.199, 10.31], [8.433, 6.734, 3.424], [7.254, 1.845, 2.485], [0.135, 7.779, 10.436], [9.399, 9.043, 2.057], [3.766, 7.156, 1.622], [6.067, 5.553, 3.282], [0.086, 5.592, 1.301]], "Si": [[9.432, 9.593, 8.193], [4.367, 9.016, 9.444], [0.78, 6.645, 9.399], [2.449, 4.526, 7.198], [6.954, 9.7, 10.07], [9.842, 6.182, 4.014], [10.692, 8.8, 3.02], [1.194, 10.413, 5.149], [6.364, 8.112, 5.943], [1.686, 2.55, 6.186], [4.854, 3.528, 5.88], [4.227, 6.364, 6.445], [4.932, 10.552, 1.165], [6.968, 6.606, 4.064], [10.212, 2.016, 0.1], [1.592, 9.131, 7.929], [10.633, 3.856, 8.348], [6.219, 6.825, 9.941]], "Zr": [[7.176, 2.246, 4.37], [1.644, 0.633, 2.257], [10.105, 9.507, 0.266], [1.243, 7.208, 5.647], [1.843, 6.929, 1.433], [4.678, 5.388, 1.832], [0.898, 3.881, 2.645], [8.768, 6.155, 7.492]]}}, "notes_on_the_results": {"known_limit": "Over the 6 cells of amorphous Si₅₁B₂₅Zr₂₄ oxynitride with 24% N, 8 of the 55 B atoms have only two neighbours. The learned potential's fast quench often leaves such atoms, so boron's coordination here, and the properties that depend on it, needn't be a real glass's."}, "run_times": ["melt and quench on the learned potential PET-MAD-S 1.6 (with VASP's single points, to correct its pressure), 6 runs (96 to 99 atoms): 6,228 to 9,549 s each on 4 vCPUs (AMD EPYC).", "r²SCAN+rVV10 relaxation in VASP, 6 runs (96 to 99 atoms): 346 to 717 s each on 16 vCPUs (AMD EPYC).", "r²SCAN response to a field in VASP, 4 runs (96 to 99 atoms): 1,325 to 2,323 s each on 16 vCPUs (AMD EPYC).", "r²SCAN response to a field in VASP (again, by damped steps, as the Born charges had missed their sum rule), 2 runs (99 atoms): 1,783 to 3,508 s each on 16 vCPUs (AMD EPYC, Intel Xeon).", "r²SCAN+rVV10 force constants in VASP, 4 runs (96 to 99 atoms): 413 to 783 s each on 16 vCPUs (AMD EPYC).", "r²SCAN+rVV10 elastic constants in VASP, 6 runs (96 to 99 atoms): 579 to 1,729 s each on 16 vCPUs (AMD EPYC, Intel Xeon).", "HSE06 levels in VASP, 4 runs (96 to 99 atoms): 120 to 224 s each on 16 vCPUs (AMD EPYC, Intel Xeon).", "r²SCAN optical spectrum in VASP, 4 runs (96 to 99 atoms): 432 to 1,303 s each on 16 vCPUs (AMD EPYC)."]}